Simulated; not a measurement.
{"formula": "Mo2C", "space_group": "Pbcn", "property": "relaxed structure and ground state", "method": {"name": "vdW-DF3-opt2", "program": "VASP 6.6.1", "in_general": "The crystal is relaxed with density functional theory in VASP, a plane-wave PAW code, using vdW-DF3-opt2, a nonlocal van der Waals functional, with spin. DFT starts from a learned potential's guess (PET-MAD or PET-OMat) where that lies near the starting structure, and from the starting structure too where the guess goes far. A few collinear magnetic orders are tried wherever a moment survives, and the relaxation keeps the starting symmetry unless such an order lowers it. All this is at 0 K, for perfectly ordered crystals, without zero-point energy, spin–orbit coupling or a Hubbard U. VASP gives the energies, forces and stresses, and our own optimiser moves the atoms and the cell, with the stress corrected for the finite cutoff."}, "values": {"volume_Å3_per_atom": 12.37, "density_g_per_cm3": 9.12, "formation_energy_eV_per_atom": -0.176, "band_gap_eV": 0.0, "magnetic_order": "none"}, "structure": {"cell": {"a": 4.727, "b": 6.039, "c": 5.201}, "sites": [["Mo", "8d", 0.2447, 0.1219, 0.0797], ["C", "4c", 0, 0.3772, 0.25]], "relaxed_in": "vdW-DF3-opt2", "starting_structure": "a calculated one from the Materials Project", "before_relaxation": {"space_group": "Pbcn", "cell": {"a": 4.729, "b": 6.053, "c": 5.21}, "sites": [["Mo", "8d", 0.2455, 0.122, 0.0795], ["C", "4c", 0, 0.3775, 0.25]]}}, "notes_on_the_results": {"notes": ["Relaxed Mo₂C: space group Pbcn, 12 atoms in the primitive cell, 12.37 Å³ per atom, 9.12 g/cm³", "Neighbours: Mo has 3 C (2 at 2.10 and 1 at 2.12 Å) and 12 Mo at 2.86 to 3.03 Å. C has 6 Mo (4 at 2.10 and 2 at 2.12 Å) [CMo₆ octahedron].", "Formation energy: −0.176 eV per atom, from bcc Mo (space group Im-3m) and graphite (space group P6_3/mmc).", "Magnetism: no moments. No lower state came from starting with parallel spins.", "Band gap (vdW-DF3-opt2): none, so it is a metal. The density of states at the Fermi level, averaged over about 0.1 eV, is 0.54 per eV per atom."]}, "run_times": {"this_calculation": ["VASP, vdW-DF3-opt2 single point, 4 runs (12 atoms): from 89 s (160 k-points, light settings) to 2.8 min (300 k-points) on 16 vCPUs (AMD EPYC), summing to 8.5 min.", "The learned potential PET-OMat, finite-difference Hessian to precondition DFT's relaxation, 2 runs (12 atoms): 8 to 9 s each on 4 vCPUs (Intel Xeon).", "VASP, vdW-DF3-opt2 relaxation, 2 runs (12 atoms): 4.9 min (300 k-points, 3 steps) and 5.4 min (144 k-points, 4 steps) on 16 vCPUs (Intel Xeon).", "VASP, vdW-DF3-opt2 single point with band energies (12 atoms, 300 k-points, bands at 148 k-points): 5.4 min on 16 vCPUs (AMD EPYC).", "Together these used 6.5 vCPU-hours."]}}